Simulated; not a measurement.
{"formula": "RbNdTe2", "space_group": "R-3m", "property": "dielectric response", "method": {"name": "r²SCAN perturbation theory for the field, and r²SCAN+rVV10 finite displacements for the vibrations, at 0 K", "program": "our DFT code", "known_error": "In our tests against measurements, in r²SCAN, electronic permittivities of main-group and closed-shell compounds were typically 4% too high (65 crystals), and static ones under 20 were 4% off (85, mostly measured at room temperature), but no tested crystal had 4f in the core without being an oxide."}, "notes": ["The indices and the reflectance, at normal incidence, hold well below the gap and above the vibrations, and the polarisability is by Clausius and Mossotti's relation. A single permittivity is a mean over directions, and the single index and the reflectance follow from the mean electronic permittivity. The principal indices are listed lowest first, and the birefringence is their spread.", "Tensors have x along a and y in the plane of a and b, and a Born tensor is that of the atom at its site's listed position, with a row for each direction of the field.", "The listed frequencies are harmonic, at Γ and transverse, with each degenerate set given once. Stability away from Γ wasn't calculated.", "The values leave out spin–orbit coupling.", "The remaining notes are on the crystal's structure and ground state.", "Nd is calculated as trivalent, with its 4f electrons held in the core, so their moment and levels are left out. Its PAW file is pslibrary's, regenerated with an added f projector that was set by agreement with VASP.", "The gap in r²SCAN+rVV10 is typically 20 to 30% too narrow, by our tests.", "With spin–orbit coupling a gap in r²SCAN+rVV10 is usually too narrow, so it needn't be nearer the real one than the gap without.", "The ground state's values with spin–orbit coupling are our DFT code's without it, plus the changes that VASP finds in r²SCAN, since our DFT code can't add it with our PAW files that hold 4f electrons in the core."], "caution": "The crystal's structure or ground state is in some doubt; see the notes after the results.", "structure": {"cell": {"a": 4.608, "c": 25.35}, "sites": [["Rb", "3a", 0, 0, 0], ["Nd", "3b", 0, 0, 0.5], ["Te", "6c", 0, 0, 0.2361]], "relaxed_in": "r²SCAN+rVV10", "starting_structure": "a measured one from the Crystallography Open Database"}, "values": {"static_permittivity": 12.5, "electronic_permittivity": 5.95, "ionic_permittivity": 6.52, "refractive_index": 2.44, "principal_refractive_indices": [2.166, 2.564, 2.564], "birefringence": 0.399, "reflectance_below_the_gap": 0.175, "electronic_polarisability_Å3_per_formula_unit": 23.1, "static_permittivity_tensor": [[14.9, 0, 0], [0, 14.9, 0], [0, 0, 7.53]], "electronic_permittivity_tensor": [[6.58, 0, 0], [0, 6.58, 0], [0, 0, 4.69]], "born_charges_e": [{"site": "Rb", "mean": 1.28, "tensor": [[0.99, 0, 0], [0, 0.99, 0], [0, 0, 1.86]]}, {"site": "Nd", "mean": 3.67, "tensor": [[4.63, 0, 0], [0, 4.63, 0], [0, 0, 1.75]]}, {"site": "Te", "mean": -2.47, "tensor": [[-2.81, 0, 0], [0, -2.81, 0], [0, 0, -1.8]]}], "infrared_active_frequencies_cm-1": [68, 98, 104, 147], "permittivity_that_each_adds": [0.0, 0.71, 5.57, 0.24], "other_optical_frequencies_cm-1": [93, 115], "highest_polar_longitudinal_frequency_cm-1": 161}, "ground_state": {"method": "r²SCAN+rVV10", "program": "our DFT code", "energy_above_hull_meV_per_atom": 0, "magnetic_order_without_4f_moments": "none"}, "notes_on_the_results": {"notes": ["Of the 6.52 that the ions add to the mean permittivity, 5.57 comes from the vibration at 104 cm⁻¹ (kinetic energy 51% Nd and 44% Te) and 0.71 from that at 98 cm⁻¹ (81% Rb and 17% Te). The polar vibrations' mean frequency, weighted by what each adds and taken over inverse squares, is 104 cm⁻¹.", "The lowest optical vibration's kinetic energy is 78% Rb and 19% Nd, and the highest one's 68% Nd and 30% Te.", "The structure's symmetry forbids piezoelectricity.", "The remaining notes are on the crystal's structure and ground state.", "The ground state's band edges weren't searched for again with spin–orbit coupling, so its gap with that may be too wide."]}, "run_times": {"this_property": ["Our DFT code, r²SCAN+rVV10 finite-difference Γ-point phonons with their ground state (4 atoms, 108 k-points): 48 s on 16 vCPUs (AMD EPYC).", "Our DFT code, r²SCAN DFPT permittivity and Born charges with their ground state (4 atoms, 108 k-points, 864-point k-mesh for the field's response in a reduced basis, 1,176-point k-mesh for the sum of the electric susceptibility): 4.4 min on 4 vCPUs (AMD EPYC).", "Together these used 30 vCPU-minutes."]}}